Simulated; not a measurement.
{"formula": "Hg2ZnTe3", "space_group": "Cc", "property": "second-order optical susceptibility", "method": {"name": "r²SCAN perturbation theory to third order, for the electrons at low frequency with the ions held, on the structure from r²SCAN+rVV10", "program": "The DFT code, with our own scripts for the figures over directions", "known_error": "The error of these figures isn't known, since our tests against measurement counted no such run."}, "notes": ["The response has local fields but no excitons, and keeps r²SCAN's own gap, which is about 0.2 eV on its k-mesh, though a mesh can miss the band edges.", "The remaining notes are on the crystal's structure and ground state.", "With spin–orbit coupling a gap in r²SCAN+rVV10 is usually too narrow, so it needn't be nearer the real one than the gap without."], "caution": "Some of these results are doubtful; see the notes after them.", "values": {"powder_d_pm_per_V": null, "largest_d_with_pump_and_harmonic_polarised_alike_pm_per_V": null}, "structure": {"cell": {"a": 7.79, "b": 13.539, "c": 7.785, "beta": 109.25}, "sites": [["Hg", "4a", 0, 0.0847, 0], ["Hg", "4a", 0.0037, 0.2551, 0.4996], ["Zn", "4a", 0.0009, 0.42, 0.9984], ["Te", "4a", 0.1163, 0.4261, 0.3588], ["Te", "4a", 0.1212, 0.2603, 0.8824], ["Te", "4a", 0.1428, 0.0846, 0.3833]], "relaxed_in": "r²SCAN+rVV10", "starting_structure": "a calculated one from the Alexandria database"}, "ground_state": {"method": "r²SCAN+rVV10", "program": "dft", "energy_above_hull_meV_per_atom": 5, "magnetic_order": "none"}, "notes_on_the_results": {"notes": ["This run failed a check, so its figures are only in these notes, as calculated, and aren't given as values. In r²SCAN+rVV10 the gap is only 0.21 eV, under our limit of 0.3 eV, below which a response of third order may be far off. In r²SCAN+rVV10 the least direct gap is only 0.21 eV, under our limit of 0.7 eV, below which a response of third order depends strongly on the gap, and may not be converged.", "d = χ⁽²⁾/2 in pm/V, with x along a, y along b and z normal to both: d₃₃ = +489, d₁₁ = −441, d₁₂ = +402, d₃₁ = −328, d₃₂ = −310, d₁₃ = +10.7, and symmetry gives the rest.", "Kurtz and Perry's root mean square over orientations, as for a powder, is 429 pm/V. With the pump and its harmonic polarised alike, d reaches 640 pm/V, at θ = 70° from z and φ = 0° from x.", "The electrons' refractive index at low frequency is 3.479 for light polarised at θ = 18° from z and φ = 180° from x; 3.503 along b; 3.524 at θ = 72° from z and φ = 0° from x (x lies along a, and z is normal to a and b). Miller's ratio, the powder's d over the cube of the mean susceptibility of 11.3, is 0.300 pm/V. The run bounds its own numerical error at 0.98 pm/V in an entry of d.", "Spin–orbit coupling, which this response leaves out, closes the crystal's calculated gap, and if it closes the real one these values don't hold.", "The remaining notes are on the crystal's structure and ground state.", "In r²SCAN+rVV10, a gap as narrow as this crystal's is often half the real one, or less."]}, "run_times": {"this_property": ["r²SCAN DFPT Raman tensors and χ⁽²⁾ with their ground state (12 atoms, 3×3×3 k-mesh, 6×6×6 k-mesh for the density and further k-points of its own for the field's response): 89 min on 16 vCPUs (AMD EPYC)."]}}